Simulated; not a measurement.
{"formula": "Ag5Al7", "space_group": "Pmm2", "property": "electric field gradients and quadrupole couplings", "method": {"name": "r²SCAN", "program": "dft", "known_error": "In our tests on 74 crystals, 83 quadrupole couplings of various elements lay typically 10% from the measured ones, and within 25% four times in five, though small ones can be far off."}, "caution": "Some of these results are doubtful; see the notes after them.", "values": {"sites": null}, "structure": {"cell": {"a": 2.872, "b": 8.52, "c": 8.035}, "sites": [["Ag", "1a", 0, 0, 0], ["Ag", "2g", 0, 0.3343, 0.467], ["Ag", "2h", 0.5, 0.1686, 0.7308], ["Al", "1a", 0, 0, 0.488], ["Al", "1d", 0.5, 0.5, 0.2164], ["Al", "1d", 0.5, 0.5, 0.7195], ["Al", "2g", 0, 0.333, 0.9707], ["Al", "2h", 0.5, 0.1668, 0.2342]], "relaxed_in": "r²SCAN", "starting_structure": "a calculated one from the Alexandria database"}, "ground_state": {"method": "r²SCAN", "program": "dft", "energy_above_hull_meV_per_atom": 33, "magnetic_order": "none"}, "notes_on_the_results": {"notes": ["The gradients are for atoms at rest. Vzz is the tensor's principal value of largest size, in 10²¹ V/m², and η its asymmetry. C_Q is the size of eQVzz/h, for ²⁷Al, which has spin 5/2 and Q = +146.6 mb (Stone, IAEA, INDC(NDS)-0833, 2021). A site's number counts its element's sites in the structure's order. None is given as a value, since a gradient at Al didn't settle.", "At Al1, Vzz = −0.63 along c and η = 0.96, so ²⁷Al has C_Q = 2.24 MHz and its highest NQR line at 0.596 MHz. A coarser mesh of k-points changes it by 9%.", "At Al2, Vzz = −0.40 along b (towards a neighbouring Al) and η = 0.52, so ²⁷Al has C_Q = 1.40 MHz and its highest NQR line at 0.401 MHz. A coarser mesh of k-points changes it by 25%.", "The gradient at Al3 didn't settle, since its Vzz of about −0.28 changes by 0.09 on a coarser mesh of k-points.", "At Al4, Vzz = −0.41 at 33° to its shortest bond (to Ag) and η = 0.42, so ²⁷Al has C_Q = 1.46 MHz and its highest NQR line at 0.426 MHz. A coarser mesh of k-points changes it by 15%.", "At Al5, Vzz = −0.52 at 36° to its shortest bond (to Ag) and η = 0.58, so ²⁷Al has C_Q = 1.85 MHz and its highest NQR line at 0.525 MHz. A coarser mesh of k-points changes it by 5%.", "By Löwdin's projections, Al1's p orbital along the axis of Vzz holds 0.86 electrons, and the two across it 0.78 each on average; Al4's p orbital along the axis of Vzz holds 0.82 electrons, and the two across it 0.70 each on average; Al5's p orbital along the axis of Vzz holds 0.86 electrons, and the two across it 0.72 each on average. These counts move charge from anions to cations, so they compare only between sites with like neighbours, and to about 0.03 electron. In our tests an imbalance of under 0.2 electron followed the gradient poorly.", "Vzz at other sites: Ag1 −0.79 (with η = 0.94, so of unsure sign), Ag2 −1.08, Ag3 +1.02.", "At another element's site that isn't called unsure, a coarser mesh of k-points may change the gradient by up to a quarter, or by 0.04 × 10²¹ V/m² where it is small."]}, "run_times": {"this_property": ["r²SCAN single point with electric field gradients, 2 runs (12 atoms): 10 s (480 k-points) and 18 s (880 k-points) on 16 vCPUs (AMD EPYC).", "r²SCAN single point (12 atoms, 480 k-points): 16 s on 16 vCPUs (AMD EPYC).", "Together these used 12 vCPU-minutes."]}}